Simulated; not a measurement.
{"formula": "VCr3Pd12", "space_group": "P4/mmm", "property": "altermagnetism and spin splitting", "method": {"name": "r²SCAN", "program": "dft", "known_error": "Its classing of a given order agreed with a second analysis for all 137 antiferromagnets in our tests, so it is as sure as the calculated order and structure."}, "notes": ["The remaining notes are on the crystal's structure and ground state.", "r²SCAN can give a metal moments that are too large, or that the real one lacks, and can choose the wrong order."], "structure": {"cell": {"a": 3.886, "c": 15.595}, "sites": [["V", "1a", 0, 0, 0], ["Cr", "1b", 0, 0, 0.5], ["Cr", "2g", 0, 0, 0.2502], ["Pd", "1c", 0.5, 0.5, 0], ["Pd", "1d", 0.5, 0.5, 0.5], ["Pd", "2h", 0.5, 0.5, 0.2487], ["Pd", "4i", 0, 0.5, 0.1224], ["Pd", "4i", 0, 0.5, 0.3748]], "relaxed_in": "r²SCAN", "starting_structure": "a calculated one from the Alexandria database"}, "values": {"is_altermagnet": false, "largest_spin_moment_within_a_sphere_μB": 3.47}, "ground_state": {"method": "r²SCAN", "program": "dft", "energy_above_hull_meV_per_atom": 0, "magnetic_order": "antiferromagnetic"}, "notes_on_the_results": {"notes": ["In the calculated order, spins are opposed in all of the Cr1–Cr1 pairs at 3.89 Å and in all of the Cr2–Cr2 pairs at 3.89 Å. An element's sites are numbered as they come in the structure. The real crystal's pattern can be another.", "It isn't an altermagnet, since a translation takes one spin's atoms to the other's, which makes the two spins' bands the same at every k-point. None of the orders that were searched is one."]}}